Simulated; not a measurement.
{"formula": "TiSnS3", "space_group": "Pnma", "property": "lattice thermal conductivity", "of": {"temperature_K": 300}, "method": {"name": "the phonons' Boltzmann equation with three-phonon, four-phonon and isotope scattering, and wave-like tunnelling between branches, on forces from r²SCAN+rVV10", "program": "The DFT code, phono3py 4.13 and FourPhonon 1.3, with our own scripts for the force constants", "known_error": "In our test of r²SCAN+rVV10 near 300 K on 14 crystals of layers or chains, and none of molecules, it was typically a factor of 1.4 from the measured value, and mostly too high."}, "notes": ["The crystal is taken as perfectly ordered, and any mixing of its elements on one kind of site, as in a solid solution, would usually lower the conductivity, and greatly if their masses differ widely.", "The conductivity is a mean over directions, for the perfect lattice as it is at 0 K, whether or not that survives to this temperature.", "The force constants were fitted to the forces in 70 randomly displaced supercells, with Born charges found by perturbation theory with r²SCAN.", "The strongest bonds set the cubic forces' share, which says little of a loosely held atom.", "The carriers' medians are weighted by the heat that each mode carries, and that of the free path needn't be the product of the other two. These medians follow whichever modes still carry the heat, so more scattering can raise them.", "Branches are counted from the lowest at each wavevector.", "The phonons' mesh has 225 wavevectors, and a listed mode's share of the heat is that of all its equivalent wavevectors together. The modes nearest Γ also stand for the longer waves that the mesh misses, so their shares, and those of the lowest frequencies, depend on the mesh. The four-phonon rates are sampled at random, so the lifetime and share of a mode that is scattered mostly that way can be far off.", "Tunnelling between branches is in the conductivity, and is left out of the shares of the heat and of the medians.", "An element's sites are numbered in the order in which the structure lists them.", "Wavevectors q are in the reciprocal axes of the conventional cell.", "The values leave out spin–orbit coupling."], "caution": "Some of these results are doubtful; see the notes after them.", "structure": {"cell": {"a": 8.971, "b": 3.563, "c": 13.435}, "sites": [["Ti", "4c", 0.1566, 0.25, 0.0477], ["Sn", "4c", 0.0454, 0.25, 0.6714], ["S", "4c", 0.0139, 0.25, 0.8946], ["S", "4c", 0.1795, 0.25, 0.4915], ["S", "4c", 0.2581, 0.25, 0.2146]], "relaxed_in": "r²SCAN+rVV10", "starting_structure": "a calculated one from the Alexandria database"}, "values": {"conductivity_W_per_m_K": 1.5, "conductivity_by_axis_W_per_m_K": {"a": null, "b": 2.8, "c": null}, "isotopically_pure_conductivity_W_per_m_K": 1.5, "conductivity_in_100_nm_grains_W_per_m_K": 1.2, "frequency_below_which_heat_is_carried_in_100_nm_grains_cm-1": {"50%": 62, "90%": 170}, "percent_of_heat_by_the_lowest_three_branches_in_100_nm_grains": 33, "lattice_thermal_diffusivity_mm2_per_s": 0.83, "isochoric_heat_capacity_MJ_per_m3_K": 1.76, "heat_carriers": {"median_free_path_nm": 13, "median_speed_km_per_s": 1.9, "median_lifetime_ps": 6.1, "percent_of_heat_capacity_that_carries_half_the_heat": 0.86}, "frequency_below_which_heat_is_carried_cm-1": {"50%": 39, "90%": 153}, "percent_of_heat_by_frequency_cm-1": {"0 to 20": 20, "20 to 40": 30, "40 to 60": 10, "60 to 80": 10, "80 to 100": 8, "100 to 120": 7, "120 to 140": 4, "140 to 160": 3, "160 to 180": 2, "180 to 200": 3, "over 200": 4}, "percent_of_heat_by_branch": {"1": 19, "2": 15, "3": 12, "4": 1, "5": 4, "6": 2, "7 to 60": 46}, "modes_that_carry_the_most_heat": [{"branch": 3, "at": "q = (0, 1/15, 0)", "equivalent_wavevectors": 2, "frequency_cm-1": 33, "speed_km_per_s": 5.0, "lifetime_ps": 18, "percent_of_heat": 4.6}, {"branch": 1, "at": "q = (0, 0, 1/3)", "equivalent_wavevectors": 2, "frequency_cm-1": 17, "speed_km_per_s": 1.9, "lifetime_ps": 74, "percent_of_heat": 4.5}, {"branch": 2, "at": "q = (0, 1/15, 0)", "equivalent_wavevectors": 2, "frequency_cm-1": 17, "speed_km_per_s": 2.7, "lifetime_ps": 59, "percent_of_heat": 4.4}, {"branch": 3, "at": "q = (1/5, 0, 0)", "equivalent_wavevectors": 2, "frequency_cm-1": 24, "speed_km_per_s": 2.9, "lifetime_ps": 38, "percent_of_heat": 4.3}, {"branch": 1, "at": "q = (1/5, 1/15, 0)", "equivalent_wavevectors": 4, "frequency_cm-1": 21, "speed_km_per_s": 1.9, "lifetime_ps": 37, "percent_of_heat": 3.0}, {"branch": 1, "at": "q = (1/5, 1/15, 1/3)", "equivalent_wavevectors": 8, "frequency_cm-1": 23, "speed_km_per_s": 1.8, "lifetime_ps": 21, "percent_of_heat": 3.0}, {"branch": 1, "at": "q = (1/5, 0, 0)", "equivalent_wavevectors": 2, "frequency_cm-1": 18, "speed_km_per_s": 2.2, "lifetime_ps": 45, "percent_of_heat": 2.9}, {"branch": 2, "at": "q = (0, 0, 1/3)", "equivalent_wavevectors": 2, "frequency_cm-1": 19, "speed_km_per_s": 2.2, "lifetime_ps": 35, "percent_of_heat": 2.6}], "heat_capacity_weighted_anharmonic_linewidth_percent_of_frequency": 6.9, "cubic_forces_at_classical_thermal_displacements_percent_of_harmonic": 19, "four_phonon_percent_of_heat_carrying_phonons_scattering": 16, "tunnelling_percent_of_conductivity": 17}, "ground_state": {"method": "r²SCAN+rVV10", "program": "dft", "energy_above_hull_meV_per_atom": 0, "magnetic_order": "none"}, "notes_on_the_results": {"notes": ["The lowest value by direction isn't settled, since much of it is tunnelling between modes, which this method overestimates across weakly bound layers or chains. So only the highest counts as a value. The middle principal value, 0.86, may be too high, since 22% of it is tunnelling between modes, which this method overestimates across weakly bound chains or molecules.", "The conductivity would be 21% higher without four-phonon scattering, and unchanged in the relaxation-time approximation.", "Our own correction for the longest sound waves, which phono3py's mesh samples poorly, gives 13% of the conductivity.", "The grains' walls are taken to scatter every phonon. The conductivity in grains includes 0.25 W/(m K) of tunnelling, which was calculated again with the walls' scattering added to the modes' widths.", "Tunnelling isn't calculated again for the mean values without four-phonon scattering and with one isotope of each element, but is held at 0.25 W/(m K).", "By the fitted force constants, the lowest optical mode at Γ is 38 cm⁻¹, moving the atoms mostly along b, with 50% of its kinetic energy on Sn, 32% on S (11% on S2 and 11% on S3) and 18% on Ti; and the lowest mode of the waves that double the cell, at q = (0, 0, 1/2), is 25 cm⁻¹, moving the atoms mostly along b, with 48% of its kinetic energy on Sn, 34% on S (12% on S3 and 12% on S2) and 18% on Ti. Under 40 cm⁻¹ the fit can be off by tens of cm⁻¹, and can hide a weak instability. A mode can be low because its atoms are heavy, so these shares needn't show which atom is held most loosely.", "At 300 K its phonons are strongly damped. Heat then also shifts their frequencies, which is left out, and can change the value by a third or more.", "A separate calculation of its harmonic spectrum, by frozen waves, found no imaginary mode at its own wavevectors.", "The remaining notes are on the crystal's structure and ground state.", "In r²SCAN+rVV10, a gap as narrow as this crystal's is often half the real one, or less."]}, "run_times": {"this_property": ["Drawing of randomly displaced supercells: 2 s on 4 vCPUs (AMD EPYC).", "r²SCAN+rVV10 single point, 74 runs: from 10 s (60 atoms, 14 k-points) to 2.5 min (100 atoms, 12 k-points) on 16 vCPUs, summing to 60 min.", "r²SCAN DFPT permittivity and Born charges with their ground state (20 atoms, 84 k-points, 360-point k-mesh for the density and further k-points of its own for the field's response): 4.2 min on 16 vCPUs (Intel Xeon).", "phono3py and FourPhonon, phonon Boltzmann transport with three-phonon scattering and randomly sampled four-phonon processes, after a fit of force constants to given forces (20 atoms, 225 three-phonon q-points): 3.5 min on 16 vCPUs (AMD EPYC).", "Together these used 18 vCPU-hours."]}}